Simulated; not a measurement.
{"formula": "VIr2Zn2", "space_group": "Cmmm", "property": "orbital make-up of the electronic states", "method": {"name": "r²SCAN, with Löwdin's projections of the states", "program": "our DFT code", "known_error": "In our tests on 61 crystals, our DFT code and VASP agreed within 0.05 eV on a centre and 1 point on a share nine times in ten, but another choice of orbitals often changes a share by 10 to 60% of itself, and typically moves a centre by 0.1 eV, or by 0.3 for an early metal's d and 0.7 for a metal's p."}, "notes": ["Our DFT code projects the states on free atoms' orbitals, made orthogonal by Löwdin's method, and our own script averages over energy, so counts and shares are approximate.", "A shell's centre is the mean energy of the middle 80% of its filled states, over all its element's atoms, and its marks are the means around their 10% and 90% points. Its count includes its share of the bonds, so a formally empty shell has one too.", "In our tests against measurement (in arXiv:1505.05245 and arXiv:2007.11150), r²SCAN put the d states of Zn and Cd 1.6 to 3.2 eV too high.", "Energies are from the Fermi level, and states are counted down to −12 eV, or −17 for V 3d and Zn 3d. A shell may have gaps between its marks, so its centre is a mean and needn't be a level. Weight in a distant band can pull a mark far out, and the centre too.", "Densities of states are of both spins, and are converged to about 5%, except beside narrow peaks and in dips. Those at the Fermi level are averaged over about 0.1 eV, so beside a steep edge they take in its tail.", "The rest of the states lies in shells that aren't named, such as most elements' outer s, or in no orbital, as between the atoms. Most metals' empty p shells aren't projected on, so their neighbours' counts and shares take in part of that weight.", "These states are calculated without spin–orbit coupling, which would split Ir 5d.", "The remaining notes are on the crystal's structure and ground state.", "r²SCAN can give a metal moments that are too large, or that the real one lacks, and can choose the wrong order."], "caution": "The crystal's structure or ground state is in some doubt; see the notes after the results.", "values": {"filled_shells": {"V 3d": {"electrons_per_atom": 3.8, "centre_eV": -2.61, "lower_mark_eV": -5.1, "upper_mark_eV": -0.4}, "Ir 5d": {"electrons_per_atom": 8.1, "centre_eV": -3.2, "lower_mark_eV": -5.7, "upper_mark_eV": -1.1}, "Zn 3d": {"electrons_per_atom": 10.0, "centre_eV": -7.31, "lower_mark_eV": -7.8, "upper_mark_eV": -6.5}}, "states_at_the_fermi_level_per_eV_per_atom": 0.51, "mean_states_per_eV_per_atom_in_ranges_from_the_fermi_level": {"−1.5 to 0 eV": 0.69, "−0.3 to 0 eV": 0.55, "0 to 0.3 eV": 0.49, "0 to 1.5 eV": 0.56}, "shares_at_the_fermi_level_percent": {"V 3d": 40, "Ir 5d": 31, "Zn 3d": 1, "the rest": 28}, "states_at_the_fermi_level_per_eV_per_atom_of_its_element": {"V 3d": 1.03, "Ir 5d": 0.4, "Zn 3d": 0.008}}, "structure": {"cell": {"a": 2.799, "b": 18.086, "c": 2.842}, "sites": [["V", "2a", 0, 0, 0], ["Ir", "4j", 0, 0.4082, 0.5], ["Zn", "4i", 0, 0.1886, 0]], "relaxed_in": "r²SCAN", "starting_structure": "a calculated one from the Alexandria database"}, "ground_state": {"method": "r²SCAN", "program": "our DFT code", "energy_above_hull_meV_per_atom": 65, "magnetic_order": "antiferromagnetic", "kind_of_order_is_decided_in_this_method": false}, "notes_on_the_results": {"notes": ["Within 1.5 eV of the Fermi level the density of states, per eV and atom and averaged over about 0.1 eV, is highest (0.99) at the lower end of that range. Within 1.5 eV of the Fermi level it is lowest (0.48) at +0.35 eV.", "The remaining notes are on the crystal's structure and ground state.", "The magnetic order is undecided, since the lowest states are too close to rank with confidence."]}, "run_times": {"this_property": ["Our DFT code, r²SCAN single point with density of states (10 atoms, 468 k-points, 2,116-point k-mesh for the density of states, spin-polarised): 73 s on 16 vCPUs (AMD EPYC)."]}}